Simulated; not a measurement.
{"formula": "GaAlN2", "space_group": "Pmc2_1", "property": "band gap under pressure", "method": {"name": "r²SCAN, from cells of slightly less and more volume with the shape and atoms relaxed, at 0 K", "program": "dft", "known_error": "In our tests of r²SCAN on nine mostly stiff crystals without moments, the gap's dE/d ln V was on average 1.0 eV from the measured one and its dE/dP 7 meV per GPa, though a soft crystal's error per GPa can be many times that."}, "notes": ["The remaining notes are on the crystal's structure and ground state.", "The gap in r²SCAN is typically 20 to 30% too narrow, by our tests."], "values": {"gap_slope_with_pressure_meV_per_GPa": 39.1, "gap_slope_with_log_volume_eV": -7.98, "least_direct_gap_slope_with_log_volume_eV": -7.98, "hydrostatic_bulk_modulus_GPa": 204}, "measured": ["Measured on Al0.5Ga0.5N (alloy, P63mc): pressure slope of the gap 40 meV/GPa."], "structure": {"cell": {"a": 3.145, "b": 5.438, "c": 5.093}, "sites": [["Ga", "2a", 0, 0.1683, 0], ["Al", "2b", 0.5, 0.3342, 0.4995], ["N", "2a", 0, 0.1734, 0.385], ["N", "2b", 0.5, 0.3404, 0.8712]], "relaxed_in": "r²SCAN", "starting_structure": "an ordered model of a disordered alloy, made by putting other elements into a structure from the Materials Project or the Crystallography Open Database and relaxing it with the learned potential PET-OMat"}, "ground_state": {"method": "r²SCAN", "program": "dft", "energy_above_hull_meV_per_atom": 3, "band_gap_eV": 3.56, "magnetic_order": "none"}, "notes_on_the_results": {"notes": ["With 2% less and more volume (steps of 0.02 in ln V), and the shape and atoms relaxed, the pressure changes by +4.25 and −3.92 GPa, which is a bulk modulus of 204 GPa. Each 1% of volume changes a by 0.33%, b by 0.33% and c by 0.34%.", "The r²SCAN gap changes by +160 meV when squeezed and by −159 meV when stretched, so dE/d ln V is −7.98 eV and dE/dP is 39.1 meV per GPa.", "The gap stays direct, so the least direct gap has nearly the same slope."]}, "run_times": {"this_property": ["r²SCAN relaxation in a fixed cell, 6 runs (8 atoms, 450 k-points): from 6 s (1 step) to 11 s (5 steps) on 16 vCPUs (AMD EPYC), summing to 50 s.", "r²SCAN single point with band energies, 3 runs (8 atoms, bands at 68 k-points): from 7 s (90 k-points) to 8 s (108 k-points) on 4 vCPUs (Intel Xeon), summing to 23 s.", "Together these used 15 vCPU-minutes."]}}